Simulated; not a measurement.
{"formula": "Cu2UO2(AsO4)2", "space_group": "C2/m", "property": "band gap", "method": {"name": "HSE06, without phonons or spin–orbit coupling, but for the values that name the coupling", "program": "dft", "known_error": "In our tests on nine magnetic oxides of copper, HSE06's gap was always wider than the measured one, by 1.4 eV on average."}, "notes": ["Whether the gap is direct is judged in the zone of the magnetic cell, which is twice as large as the crystal's primitive cell and folds its bands.", "Excitations within a partly filled d shell can absorb light far below this gap.", "That is with the moments along c, and is only an estimate, since a magnet's band edges may be other states in the two methods.", "The remaining notes are on the crystal's structure and ground state.", "r²SCAN can choose the wrong magnetic order, or give one to a crystal that really has none."], "caution": "The crystal's structure or ground state is in some doubt; see the notes after the results.", "structure": {"cell": {"a": 14.678, "b": 5.856, "c": 5.237, "beta": 109.89}, "sites": [["Cu", "4e", 0.25, 0.25, 0], ["U", "2c", 0, 0, 0.5], ["As", "4i", 0.3533, 0, 0.5946], ["O", "4i", 0.0984, 0, 0.8222], ["O", "4i", 0.2743, 0, 0.2654], ["O", "4i", 0.2837, 0, 0.7982], ["O", "8j", 0.0789, 0.2663, 0.345]], "relaxed_in": "r²SCAN", "starting_structure": "a guess, made by putting other elements into another crystal's structure, and relaxing or resizing it with learned potentials"}, "values": {"band_gap_eV": 4.04, "gap_type": "indirect", "least_direct_gap_eV": 4.09, "band_gap_with_spin_orbit_eV": 3.93, "sizes_of_the_largest_moments_within_atomic_spheres_μB": {"Cu": 0.78}}, "ground_state": {"method": "r²SCAN", "program": "dft", "energy_above_hull_meV_per_atom": 0, "band_gap_eV": 1.56, "band_gap_with_spin_orbit_eV": 1.46, "magnetic_order": "antiferromagnetic"}, "notes_on_the_results": {"notes": ["A uranyl group also absorbs light from about 2.5 eV (Skrodzki et al., 2018, Sci. Rep. 8, 11629), by an excitation within the group, which a band gap leaves out.", "The gap with spin–orbit coupling is HSE06's, less the 0.11 eV that the coupling takes from the gap in r²SCAN on this structure.", "The remaining notes are on the crystal's structure and ground state.", "The ground state's band edges weren't searched for again with spin–orbit coupling, so its gap with that may be too wide."]}, "run_times": {"this_property": ["HSE06 single point with band energies (30 atoms, 20 k-points, bands at 4 k-points, spin-polarised): 8.6 min on 16 vCPUs (AMD EPYC)."]}}